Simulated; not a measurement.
{"formula": "Fe3GaAs", "space_group": "P-6m2", "property": "plasma frequency and Fermi velocity", "method": {"name": "r²SCAN", "program": "The DFT code and BoltzTraP2 26.3.1", "known_error": "In our tests on 28 metals, its plasma frequencies missed the measured ones by 13% in the median and were mostly too high, most of all in the magnets Fe and FeSn, at 1.7 and 2.6 times the measured."}, "notes": ["BoltzTraP2 interpolated the bands from 240 irreducible k-points. The sums over the Fermi surface are at 300 K, without spin–orbit coupling. The plasma frequency is Drude's, unscreened. All electrons are taken to have one mean free path λ, which isn't calculated. Correlations that make electrons heavier are left out.", "These are the figures of the magnetic order that is given, and can change much with that order.", "The remaining notes are on the crystal's structure and ground state.", "r²SCAN puts the magnetic metals Cr, Fe and Co too low in energy beside many of their compounds, so one that has been made can seem unstable, most of all where that element is among its competing phases.", "r²SCAN can give a metal moments that are too large, or that the real one lacks, and can choose the wrong order."], "structure": {"cell": {"a": 4.057, "c": 4.902}, "sites": [["Fe", "1a", 0, 0, 0], ["Fe", "2h", "1/3", "2/3", 0.249], ["Ga", "1e", "2/3", "1/3", 0], ["As", "1b", 0, 0, 0.5]], "relaxed_in": "r²SCAN", "starting_structure": "a calculated one from the Alexandria database"}, "values": {"plasma_frequency_eV": 4.24, "rms_fermi_velocity_1e5_m_per_s": 4.37, "resistivity_times_mean_free_path_1e-16_ohm_m2": 15.1, "lowest_plasma_frequency_eV": 4.12, "highest_plasma_frequency_eV": 4.46, "resistivity_times_mean_free_path_along_best_axis_1e-16_ohm_m2": 14.2, "resistivity_times_mean_free_path_along_worst_axis_1e-16_ohm_m2": 15.6, "spin_polarisation_of_current_percent": 71}, "ground_state": {"method": "r²SCAN", "program": "dft", "energy_above_hull_meV_per_atom": 119, "magnetic_order": "ferromagnetic"}, "notes_on_the_results": {"notes": ["The plasma frequency is 4.12 eV in the ab plane and 4.46 along c, with a root mean square of 4.24.", "The resistivity times λ is 15.6 × 10⁻¹⁶ Ω m² in the ab plane and 14.2 along c, with a harmonic mean of 15.1.", "The mean plasma frequency is 3.92 eV for the majority spin and 1.60 eV for the minority spin, which add in squares. In these sums the two spins have 0.16 and 0.34 states per eV and atom, with root-mean-square velocities of 7.19 and 2.00 × 10⁵ m/s. With one relaxation time, the current's spin polarisation is 71%, in favour of the majority spin."]}, "run_times": {"this_property": ["r²SCAN single point with band energies (5 atoms, 1,440 k-points, bands at 114 k-points, spin-polarised): 36 s on 4 vCPUs (Intel Xeon).", "r²SCAN single point with band energies, 2 runs (5 atoms, 1,440 k-points, spin-polarised): 13 s (bands at 240 k-points) and 19 s (bands at 320 k-points) on 16 vCPUs (AMD EPYC).", "BoltzTraP2, band interpolation and Boltzmann transport, 2 runs (5 atoms, 8 bands): 12 s (114 irreducible k-points) and 18 s (240 irreducible k-points) on 4 vCPUs (AMD EPYC).", "Together these used 13 vCPU-minutes."]}}